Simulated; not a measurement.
{"formula": "C4H5N3I2", "space_group": "P-1", "property": "electric field gradients and quadrupole couplings", "method": {"name": "r²SCAN+rVV10", "program": "dft", "known_error": "In our tests on 74 crystals, 83 quadrupole couplings of various elements lay typically 10% from the measured ones, and within 25% four times in five, though small ones can be far off."}, "notes": ["The gradients are for atoms at rest. Vzz is the tensor's principal value of largest size. A coupling is the size of eQVzz/h, for the isotope's tabulated quadrupole moment Q (Stone, IAEA, INDC(NDS)-0833, 2021). A site's number counts its element's sites in the structure's order.", "Spin–orbit coupling is left out, which can move the gradients at and beside I. In our tests it moved some heavy elements' by next to nothing, and Bi's in Bi₂Se₃ by over half.", "Our tests had no ²H, and no ¹⁴N in a molecule. Where water or a CH₃, NH₃ or NH₄ group turns, a measured coupling is an average, and can be far smaller.", "The remaining notes are on the crystal's structure and ground state.", "In a crystal of molecules, the gap in r²SCAN+rVV10 was typically 35 to 45% narrower than by G₀W₀ in our tests."], "caution": "Some of these results are doubtful; see the notes after them.", "values": {"sites": {"C1": {"Vzz_1e21_V_per_m2": 1.24, "asymmetry": 0.28}, "C2": {"Vzz_1e21_V_per_m2": 1.5, "asymmetry": 0.66}, "C3": {"Vzz_1e21_V_per_m2": 4.01, "asymmetry": 0.23}, "C4": {"Vzz_1e21_V_per_m2": 1.01, "asymmetry": 0.14}, "H1": {"Vzz_1e21_V_per_m2": 2.81, "asymmetry": 0.03, "isotope": "2H", "quadrupole_coupling_size_MHz": 0.194, "highest_NQR_line_MHz": 0.147}, "H2": {"Vzz_1e21_V_per_m2": 2.68, "asymmetry": 0.07, "isotope": "2H", "quadrupole_coupling_size_MHz": 0.186, "highest_NQR_line_MHz": 0.142}, "H3": {"Vzz_1e21_V_per_m2": 2.79, "asymmetry": 0.03, "isotope": "2H", "quadrupole_coupling_size_MHz": 0.193, "highest_NQR_line_MHz": 0.146}, "H4": {"Vzz_1e21_V_per_m2": 2.7, "asymmetry": 0.07, "isotope": "2H", "quadrupole_coupling_size_MHz": 0.187, "highest_NQR_line_MHz": 0.143}, "H5": {"Vzz_1e21_V_per_m2": 2.82, "asymmetry": 0.03, "isotope": "2H", "quadrupole_coupling_size_MHz": 0.195, "highest_NQR_line_MHz": 0.148}, "N1": {"Vzz_1e21_V_per_m2": -5.11, "asymmetry": 0.66, "isotope": "14N", "quadrupole_coupling_size_MHz": 2.53, "highest_NQR_line_MHz": 2.31}, "N2": {"Vzz_1e21_V_per_m2": 7.9, "asymmetry": 0.86, "isotope": "14N", "quadrupole_coupling_size_MHz": 3.91, "highest_NQR_line_MHz": 3.77}, "N3": {"Vzz_1e21_V_per_m2": -8.39, "asymmetry": 0.41, "isotope": "14N", "quadrupole_coupling_size_MHz": 4.14, "highest_NQR_line_MHz": 3.53}, "I1": {"Vzz_1e21_V_per_m2": 120, "asymmetry": 0.06, "Vzz_axis": "towards a neighbouring C", "isotope": "127I", "quadrupole_coupling_size_MHz": 1999, "highest_NQR_line_MHz": 599}, "I2": {"Vzz_1e21_V_per_m2": 130, "asymmetry": 0.04, "Vzz_axis": "towards a neighbouring C", "isotope": "127I", "quadrupole_coupling_size_MHz": 2161, "highest_NQR_line_MHz": 648}}}, "structure": {"cell": {"a": 7.202, "b": 7.403, "c": 7.956, "alpha": 82.43, "beta": 81.03, "gamma": 67.89}, "sites": [["C", "2i", 0.0866, 0.064, 0.2745], ["C", "2i", 0.1092, 0.8005, 0.7209], ["C", "2i", 0.2432, 0.4337, 0.7048], ["C", "2i", 0.2707, 0.3434, 0.886], ["H", "2i", 0.131, 0.3284, 0.9495], ["H", "2i", 0.194, 0.3498, 0.6306], ["H", "2i", 0.3138, 0.4331, 0.9595], ["H", "2i", 0.3816, 0.4475, 0.6372], ["H", "2i", 0.389, 0.1986, 0.8853], ["N", "2i", 0.0886, 0.6295, 0.7055], ["N", "2i", 0.105, 0.3442, 0.2992], ["N", "2i", 0.212, 0.1572, 0.2874], ["I", "2i", 0.1731, 0.7672, 0.2573], ["I", "2i", 0.3818, 0.8341, 0.7184]], "relaxed_in": "r²SCAN+rVV10", "starting_structure": "a measured one from the Crystallography Open Database"}, "ground_state": {"method": "r²SCAN+rVV10", "program": "dft", "energy_above_hull_meV_per_atom": 389, "magnetic_order": "none"}, "notes_on_the_results": {"notes": ["By Löwdin's projections, I1's p orbital along the axis of Vzz holds 1.04 electrons, and the two across it 1.94 each on average; I2's p orbital along the axis of Vzz holds 0.98 electrons, and the two across it 1.93 each on average. These counts move charge from anions to cations, so they compare only between sites with like neighbours, and to about 0.03 electron. In our tests such counts followed large changes of a gradient, but not always those of about 10%.", "Where the asymmetry is near 1, Vzz's sign and axis say little."]}, "run_times": {"this_property": ["r²SCAN+rVV10 single point with electric field gradients (28 atoms, 120 k-points): 16 s on 16 vCPUs (AMD EPYC).", "r²SCAN+rVV10 single point (28 atoms, 120 k-points): 25 s on 16 vCPUs (AMD EPYC).", "Together these used 11 vCPU-minutes."]}}